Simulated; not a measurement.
{"property": "migration barrier of a dopant or an impurity", "host": "GaP", "host_structure": "zinc-blende", "guest": "Ru", "defect": "interstitial Ru", "charge": 0, "unpaired_electrons": 2, "choice_of_charge": "A rough first look in r²SCAN tried the charges +4, +3, +2, +1 and 0, and set aside +4 and +3, for which it had no lowest form that held its carriers. This one was taken as the lowest of the rest over part of the gap. It needn't be the stable one at a given Fermi level.", "definition": "The highest point of the lowest path that was found on which the guest can travel without end in at least one direction, counted from the defect's lowest form (a form is a relaxed local minimum), at a fixed charge and spin. As for diffusion in equilibrium, the path needn't pass through that form, though a guest that starts there has to get out of it first. The guest may take a host atom's site while that atom stays beside it (within 3.3 Å for the lowest form, unless the path has a lower one, and about 4.7 Å on the way, or 0.3 Å more in the larger cell). It leaves out the energy to form the defect, and any trapping at others.", "method": "Plane-wave PAW DFT in our DFT code, on the host's r²SCAN lattice, with the supercell fixed and all atoms free. Forms were relaxed from many starts and joined by climbing-image elastic bands, in r²SCAN at 420 eV, in 64 sites with 2×2×2 k-points. The search then went on from its low forms and hops in 216 sites with one mean-value k-point. In all it took 155 relaxations and 99 bands in r²SCAN. r²SCAN's barrier is from single points on the deciding structures, at 520 eV with 2×2×2 k-points. HSE06's adds to each of those the change from r²SCAN to HSE06 in the 64-site cell, where both relaxed the forms and the bands. HSE06 had no search of its own. The number of unpaired electrons was held, and a path on which it changes could be lower. There is no zero-point, thermal, spin–orbit or added dispersion term.", "known_errors": "Against measured barriers of interstitials, r²SCAN missed 13 in covalent semiconductors, mostly silicon, by 0.11 eV on average (at worst 0.75 too low); 5 of H, Li and He in TiO₂, SnO₂ and In₂O₃ by 0.42 eV on average (at worst 1.15 too low); and 10 loosely measured ones, most in nitrides, by 0.43 eV on average (at worst 1.15 too low). HSE06 did about as well. None was of a halogen or in HfO₂, ZrO₂ or Al₂O₃, and a measured barrier can include trapping or be along a harder direction. The search can miss a lower form or path. A second one, with other random starts and twice the effort, moved 3 of 97 barriers by over 0.1 eV. VASP, on the same structures, came within 0.02 eV of 18 r²SCAN barriers of closed-shell defects in hosts with a gap, on average, and 0.11 at worst.", "migration_barrier_eV": {"r2SCAN": 0.85, "HSE06": 0.91}, "r2SCAN_barrier_is_for_travel": "in all three dimensions", "directions": {"about": "These are r²SCAN's as relaxed, and those by extent count from form A. Directions and planes are in the conventional cell, and stand for their equivalents, which together may span more dimensions than one path does. All but the lowest had a lighter search, and so are upper bounds.", "r2SCAN_barriers_by_extent_of_travel_eV": {"in all three dimensions": 0.84}}, "path": {"about": "Structures and energies here are r²SCAN's as relaxed, before the final single points, and energies count from form A. A letter stands for all of a form's copies by symmetry, and a hop may be taken either way. Up to five of the lowest forms are listed, with those on the path. Other atoms than those named may lie well off their sites.", "forms": {"A": {"r2SCAN_energy_eV": 0.0, "is": "Ru between the sites. Nearest to the guest are 4 Ga at 2.50 Å and 6 P at 2.74 Å."}, "B": {"r2SCAN_energy_eV": 0.44, "is": "Ru between the sites. Nearest to the guest are 2 P at 2.23 to 2.42 Å, 1 Ga at 2.41 Å, 2 P at 2.64 to 2.66 Å and 2 Ga at 2.70 to 2.71 Å."}, "C": {"r2SCAN_energy_eV": 0.44, "is": "Ru between the sites. Nearest to the guest are 4 P at 2.42 to 2.45 Å and 6 Ga at 2.75 to 2.77 Å."}, "D": {"r2SCAN_energy_eV": 0.45, "is": "Ru between the sites. Nearest to the guest are 3 P at 2.35 to 2.37 Å, 3 Ga at 2.52 Å and 1 P at 2.90 Å."}, "E": {"r2SCAN_energy_eV": 0.6, "is": "Ru between the sites. Nearest to the guest are 3 P at 2.32 to 2.45 Å and 3 Ga at 2.37 to 2.58 Å."}}, "hops": [{"hop": 1, "between": ["A", "D"], "largest_moves": "Ru by 1.8 Å", "r2SCAN_energies_along_it_eV": [0.0, 0.26, 0.84, 0.62, 0.6, 0.45], "is_the_highest": true, "its_moments_or_occupations_change_on_the_way": true}, {"hop": 2, "between": ["B", "D"], "largest_moves": "Ru by 0.5 Å", "r2SCAN_energies_along_it_eV": [0.43, 0.43, 0.45, 0.46, 0.45]}], "a_sequence_of_hops_that_repeats": [1, 2, 2, 1], "at_the_highest_saddle": "Nearest to the guest are 1 Ga at 2.29 Å, 2 P at 2.32 Å, 2 Ga at 2.61 Å and 1 P at 2.66 Å."}, "other_spins_with_energies_over_this_lowest_form": [{"unpaired_electrons": 0, "is_a_closed_shell": true, "lowest_form_eV": {"r2SCAN_in_the_smaller_cell": 0.53}, "top_of_its_path_eV": {"r2SCAN_in_the_smaller_cell": 1.12}}], "r2SCAN_as_relaxed_by_sites_in_the_supercell_eV": {"64": 0.87, "216": 0.84, "64, for the larger cell's form and saddle": 0.87}, "structures": {"about": "The cells are the host's r²SCAN ones. The atoms are those within 4.5 Å of the guest, in Å from it, as r²SCAN relaxed them. The saddle needn't lie beside the lowest form.", "space_group": "F-43m (216)", "conventional_cell_ang": [[5.451, 0.0, 0.0], [0.0, 5.451, 0.0], [0.0, 0.0, 5.451]], "supercell_ang": [[0.0, -16.353, 0.0], [-16.353, 0.0, 0.0], [0.0, 0.0, -16.353]], "lowest_form": ["Ru 0.00 0.00 0.00", "Ga 1.44 -1.44 1.44", "Ga 1.44 1.44 -1.44", "Ga -1.44 1.44 1.44", "Ga -1.44 -1.44 -1.44", "P 2.74 0.00 0.00", "P 0.00 0.00 2.74", "P 0.00 -2.74 0.00", "P 0.00 2.74 0.00", "P 0.00 0.00 -2.74", "P -2.74 0.00 0.00"], "highest_saddle": ["Ru 0.00 0.00 0.00", "Ga 1.93 -0.87 0.87", "P 0.12 0.75 2.19", "P 0.12 -2.19 -0.75", "Ga -1.22 2.17 0.78", "Ga -1.22 -0.78 -2.17", "P -2.50 0.64 -0.64", "P 2.98 0.64 -0.64", "Ga 1.48 1.94 -1.94", "P 0.18 3.43 -0.63", "P 0.18 0.63 -3.43", "Ga -1.18 -0.69 3.47", "Ga -1.18 -3.47 0.69", "P -2.51 -2.08 2.08", "Ga -3.87 -0.72 0.72", "Ga 1.59 2.02 3.46", "Ga 1.59 -3.46 -2.02", "P 3.09 -2.22 2.22"]}, "warnings_in_any_run_including_those_set_aside": {"cutoff_below_recommended": "The cutoff of 420 eV is below the recommended 500 eV.", "changed_orbitals": "An atom's p, d or f electrons moved to other orbitals or atoms between two SCF runs.", "neb_electronic_states": "The barrier may be based on energies from two different electronic states.", "neb_end_point": "The first end point has a residual force of 0.0961 eV/Å, so the barrier from this end point is underestimated."}, "run_times": ["a first look at one charge, with several r²SCAN relaxations side by side, in our DFT code (65 atoms): 1,126 s on 16 vCPUs (AMD EPYC).", "a stretch of the search, which is many r²SCAN relaxations and elastic bands, in our DFT code, 11 runs (65 atoms): 2,283 to 7,194 s each on 16 vCPUs (AMD EPYC, Intel Xeon).", "r²SCAN single point, in our DFT code, 6 runs (65 atoms): 21 to 58 s each on 16 vCPUs (AMD EPYC).", "a stretch of the search, which is many r²SCAN relaxations and elastic bands, in our DFT code (217 atoms): 4,966 s on 32 vCPUs (AMD EPYC).", "r²SCAN single point, at the higher cutoff and on the finer mesh, in our DFT code, 2 runs (217 atoms): 514 to 718 s each on 16 vCPUs (AMD EPYC).", "r²SCAN single point, at the higher cutoff and on the finer mesh, in our DFT code (217 atoms): 448 s on 32 vCPUs (AMD EPYC).", "relaxations in r²SCAN and then in HSE06, in our DFT code (65 atoms): 475 s on 16 vCPUs (AMD EPYC).", "elastic bands in r²SCAN and then in HSE06, with their ends' relaxations, in our DFT code (65 atoms): 1,920 s on 16 vCPUs (AMD EPYC).", "elastic bands in r²SCAN and then in HSE06, with their ends' relaxations, in our DFT code (65 atoms): 1,498 s on 32 vCPUs (AMD EPYC).", "HSE06 single point, in our DFT code (65 atoms): 348 s on 16 vCPUs (AMD EPYC)."]}